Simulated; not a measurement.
{"formula": "Gd2AgHg", "space_group": "Fm-3m", "property": "orbital make-up of the electronic states", "method": {"name": "r²SCAN, with Löwdin's projections of the states", "program": "our DFT code", "known_error": "In our tests on 61 crystals, our DFT code and VASP agreed within 0.05 eV on a centre and 1 point on a share nine times in ten, but another choice of orbitals often changes a share by 10 to 60% of itself, and typically moves a centre by 0.1 eV, or by 0.3 for an early metal's d and 0.7 for a metal's p."}, "notes": ["Our DFT code projects the states on free atoms' orbitals, made orthogonal by Löwdin's method, and our own script averages over energy, so counts and shares are approximate.", "A shell's centre is the mean energy of the middle 80% of its filled states, over all its element's atoms, and its marks are the means around their 10% and 90% points. Its count includes its share of the bonds, so a formally empty shell has one too.", "r²SCAN puts Gd's filled 4f states about 3 eV too high, and its empty ones too low.", "Energies are from the Fermi level, and states are counted down to −12 eV, or −17 for Gd 5d and Hg 5d. A shell may have gaps between its marks, so its centre is a mean and needn't be a level. Weight in a distant band can pull a mark far out, and the centre too.", "Densities of states are of both spins, and are converged to about 5%, except beside narrow peaks and in dips. Those at the Fermi level are averaged over about 0.1 eV, so beside a steep edge they take in its tail.", "The rest of the states lies in shells that aren't named, such as most elements' outer s, or in no orbital, as between the atoms. Most metals' empty p shells aren't projected on, so their neighbours' counts and shares take in part of that weight.", "The d shell of Gd is wide enough to take in part of the neighbours' states, so its weight in the filled states and at the Fermi level can be too high.", "These states are calculated without spin–orbit coupling, which would split Gd 4f and Hg 5d.", "The remaining notes are on the crystal's structure and ground state.", "r²SCAN can choose the wrong magnetic order in a metal."], "caution": "The crystal's structure or ground state is in some doubt; see the notes after the results.", "structure": {"cell": {"a": 7.399}, "sites": [["Gd", "8c", 0.25, 0.25, 0.25], ["Ag", "4a", 0, 0, 0], ["Hg", "4b", 0.5, 0.5, 0.5]], "relaxed_in": "r²SCAN", "starting_structure": "a calculated one from the Materials Project"}, "values": {"filled_shells": {"Gd 5d": {"electrons_per_atom": 2.3, "centre_eV": -2.02, "lower_mark_eV": -6.0, "upper_mark_eV": -0.3}, "Gd 4f": {"electrons_per_atom": 7.0, "centre_eV": -6.02, "lower_mark_eV": -6.1, "upper_mark_eV": -6.0}, "Ag 4d": {"electrons_per_atom": 9.7, "centre_eV": -5.13, "lower_mark_eV": -5.4, "upper_mark_eV": -4.8}, "Hg 5d": {"electrons_per_atom": 9.8, "centre_eV": -7.84, "lower_mark_eV": -7.9, "upper_mark_eV": -7.8}}, "states_at_the_fermi_level_per_eV_per_atom": 0.75, "mean_states_per_eV_per_atom_in_ranges_from_the_fermi_level": {"−1.5 to 0 eV": 0.63, "−0.3 to 0 eV": 0.56, "0 to 0.3 eV": 1.12, "0 to 1.5 eV": 3.0}, "shares_at_the_fermi_level_percent": {"Gd 5d": 71, "Gd 4f": 4, "Ag 4d": 2, "Hg 5d": 1, "the rest": 22}, "states_at_the_fermi_level_per_eV_per_atom_of_its_element": {"Gd 5d": 1.06, "Gd 4f": 0.052, "Ag 4d": 0.072, "Hg 5d": 0.028}}, "ground_state": {"method": "r²SCAN", "program": "our DFT code", "energy_above_hull_meV_per_atom": 12, "magnetic_order": "antiferromagnetic"}, "notes_on_the_results": {"notes": ["Within 1.5 eV of the Fermi level the density of states, per eV and atom and averaged over about 0.1 eV, is highest (12.65) at +1.15 eV. It stays above half of that from +1.02 to +1.28 eV. Within 1.5 eV of the Fermi level it is lowest (0.47) at −0.30 eV.", "The remaining notes are on the crystal's structure and ground state.", "In its magnetic order, a distortion strains the crystal by up to 0.7%, which is averaged out in the structure that is given."]}, "run_times": {"this_property": ["Our DFT code, r²SCAN single point with density of states (8 atoms, 245 k-points, 1,521-point k-mesh for the density of states, spin-polarised): 15 s on 16 vCPUs (AMD EPYC)."]}}